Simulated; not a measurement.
{"formula": "CaAg2SiS4", "space_group": "I222", "property": "second-order optical susceptibility", "method": {"name": "r²SCAN perturbation theory to third order, for the electrons at low frequency with the ions held", "program": "The DFT code, with our own scripts for the figures over directions", "known_error": "In our tests on CdTe, ZnGeP₂, GaAs and ZnO, whose gaps in r²SCAN are under 1.5 eV, the largest entries were 1.2, 1.2, 1.35 and 3.2 times those measured with infrared light (ZnO's by Zu et al., arXiv:2304.14532), and a smaller entry was far rougher."}, "notes": ["The response has local fields but no excitons, and keeps r²SCAN's own gap, which is about 0.9 eV on its k-mesh, though a mesh can miss the band edges.", "d is half of χ⁽²⁾, in Voigt's notation with x, y and z along a, b and c. Symmetry, and Kleinman's at low frequency, gives the entries that aren't listed, and all change sign in the inverted crystal.", "A powder's d is Kurtz and Perry's root mean square over orientations, which ignores phase matching. The largest d is a size, without its sign.", "A direction in square brackets is a lattice vector's.", "The remaining notes are on the crystal's structure and ground state.", "r²SCAN puts Cu's and Ag's filled d levels too high, so such a compound's gap is typically 0.6 to 1.1 eV too narrow, and can close."], "values": {"powder_d_pm_per_V": 1.99, "largest_d_with_pump_and_harmonic_polarised_alike_pm_per_V": 2.72, "light_polarised_for_that_d": "along [111]", "d_pm_per_V": {"d14": -2.36}, "refractive_indices_for_light_polarised": {"along a": 2.531, "along b": 2.297, "along c": 2.482}, "miller_ratio_pm_per_V": 0.016}, "structure": {"cell": {"a": 6.815, "b": 7.096, "c": 7.027}, "sites": [["Ag", "4g", 0, 0.2876, 0], ["Ca", "2b", 0.5, 0, 0], ["Si", "2c", 0, 0, 0.5], ["S", "8k", 0.1801, 0.1734, 0.3242]], "relaxed_in": "r²SCAN", "starting_structure": "a calculated one, made by putting other elements into a structure from the Materials Project or the Crystallography Open Database and relaxing it with the learned potential PET-OMat"}, "ground_state": {"method": "r²SCAN", "program": "dft", "energy_above_hull_meV_per_atom": 32, "magnetic_order": "none"}, "notes_on_the_results": {"notes": ["Miller's ratio is the powder's d over the cube of the mean linear susceptibility. The run bounds its own numerical error at 0.02 pm/V in an entry of d."]}, "run_times": {"this_property": ["r²SCAN DFPT Raman tensors and χ⁽²⁾ with their ground state (8 atoms, 4×4×4 k-mesh, 6×6×6 k-mesh for the density and further k-points of its own for the field's response): 2.7 min on 16 vCPUs (AMD EPYC)."]}}